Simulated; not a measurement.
{"formula": "AgMnCr4Se8", "space_group": "F-43m", "property": "relaxed structure and formation energy", "method": {"name": "r²SCAN", "program": "dft", "known_error": "On magnetic metals in our tests, it missed measured formation enthalpies by 0.08 eV per atom and volumes by 2% on average. Its competing phases and elements may have used any of our builds. Put on one zero, their energies agreed within 0.13 meV per atom in nine of ten, but about one magnetic run in fifty ended in another state."}, "notes": ["A learned potential took the relaxation's first steps, and DFT finished it. No distortion of lower symmetry was looked for, except any that an order of spins or orbitals brings, so the crystal may be unstable against one.", "The hull is built from a list of measured and predicted phases of these elements, in the same method. Most of those were relaxed by a learned potential and then loosely by DFT, which in a few left the potential's cell as it was.", "In our tests the cohesive energies of 22 transition metals missed by 0.4 eV per atom on average, and a compound carries its elements' errors in proportion.", "The states at the Fermi level are averaged over about 0.1 eV.", "A label such as Se1 counts that element's sites, in the structure's order.", "Our list of phases has no other structure of this formula, so none was compared.", "Without a U, r²SCAN can turn an insulating sulfide or selenide with moments into a metal, as r²SCAN did GaV₄S₈ in our tests, though most such metals had no gap in HSE06 either.", "r²SCAN can give a metal moments that are too large, or that the real one lacks, and can choose the wrong order."], "caution": "Some of these results are doubtful; see the notes after them.", "values": {"formation_energy_eV_per_atom": -0.781, "energy_above_hull_meV_per_atom": 0, "cohesive_energy_eV_per_atom": 3.66, "band_gap_eV": 0.0, "states_at_fermi_level_per_eV_per_atom": 0.27, "unenhanced_sommerfeld_coefficient_mJ_per_K2_per_mol_of_atoms": 0.63, "density_g_per_cm3": 5.49, "volume_Å3_per_atom": 21.64, "magnetic_order": "ferromagnetic", "kind_of_order_is_decided_in_this_method": true, "net_moment_μB_per_formula_unit": 16.0, "dimensions_of_bonding": 3, "is_polar": false, "nearest_neighbours_Å": {"Mn–Se": 2.5, "Cr–Se": 2.51, "Ag–Se": 2.55}, "neighbours": {"Ag": "4 Se at 2.55 Å [AgSe₄ tetrahedron]", "Mn": "4 Se at 2.50 Å [MnSe₄ tetrahedron]", "Cr": "6 Se (3 at 2.51 and 3 at 2.58 Å) [CrSe₆ octahedron, angles 84 to 96°]", "Se1": "1 Mn at 2.50 Å and 3 Cr at 2.58 Å", "Se2": "3 Cr at 2.51 Å and 1 Ag at 2.55 Å"}, "shortest_distances_of_other_pairs_Å": {"Cr–Cr": 3.72}, "lowest_mixture_of_other_formulas": [{"formula": "AgCr2Se4", "space_group": "Fd-3m", "share_of_atoms": 0.5, "formation_energy_eV_per_atom": -0.652, "structure_is_by_analogy": true}, {"formula": "MnCr2Se4", "space_group": "Fd-3m", "share_of_atoms": 0.5, "formation_energy_eV_per_atom": -0.9, "structure_is_by_analogy": true}], "energy_above_that_mixture_meV_per_atom": -4}, "structure": {"cell": {"a": 10.662}, "sites": [["Ag", "4a", 0, 0, 0], ["Mn", "4c", 0.25, 0.25, 0.25], ["Cr", "16e", 0.6265, 0.6265, 0.6265], ["Se", "16e", 0.3853, 0.3853, 0.3853], ["Se", "16e", 0.8617, 0.8617, 0.8617]], "relaxed_in": "r²SCAN", "before_relaxation": {"source": "a calculated one, made by putting other elements into a structure from the Materials Project or the Crystallography Open Database and relaxing it with the learned potential PET-OMat", "space_group": "F-43m", "cell": {"a": 10.679}, "sites": [["Ag", "4a", 0, 0, 0], ["Mn", "4c", 0.25, 0.25, 0.25], ["Cr", "16e", 0.6268, 0.6268, 0.6268], ["Se", "16e", 0.3853, 0.3853, 0.3853], ["Se", "16e", 0.861, 0.861, 0.861]]}}, "notes_on_the_results": {"notes": ["Through its 4 Se, Ag shares corners with 12 Cr. Through its 4 Se, Mn shares corners with 12 Cr. Through its 6 Se, Cr shares edges with 6 Cr, and corners with 3 Ag and 3 Mn.", "The formation energy is relative to fcc Ag, antiferromagnetic δ-Mn (lower in r²SCAN than its usual form), antiferromagnetic bcc Cr and trigonal Se.", "The relaxed crystal is itself among the listed phases, one built by analogy with a form of AgCdCr₄Se₈.", "The Mn ions lie on a symmetry axis and, by a rough count from the net moment, may have their d level partly filled, and no run started from a Jahn–Teller distortion that alternates from ion to ion. So r²SCAN could have missed a gap that needs such a distortion, or an order of the orbitals or charges.", "Its Fermi level lies about 0.4 eV below a gap of about 0.6 eV, with 1 hole between them for every 14 atoms."]}, "run_times": {"relaxation_and_ground_state": ["The learned potential PET-OMat, first guess at the structure, which DFT may not use (14 atoms): 11 s on 4 vCPUs (AMD EPYC).", "r²SCAN single point, 4 runs (14 atoms, spin-polarised): from 23 s (5×5×5 k-mesh, light settings) to 24 s (128 k-points, light settings) on 4 vCPUs (AMD EPYC), summing to 94 s.", "r²SCAN single point, 10 runs (spin-polarised): from 18 s (14 atoms, 7×7×7 k-mesh) to 62 s (28 atoms, 150 k-points) on 16 vCPUs (AMD EPYC), summing to 5.9 min.", "r²SCAN relaxation, 2 runs (spin-polarised): 22 s (14 atoms, 5×5×5 k-mesh, 5 steps) and 68 s (28 atoms, 64 k-points, 4 steps) on 16 vCPUs (AMD EPYC).", "r²SCAN single point with band energies, 2 runs (14 atoms, 7×7×7 k-mesh, spin-polarised): 22 s (bands at 2 k-points) and 33 s (bands at 47 k-points) on 16 vCPUs (AMD EPYC).", "Together these used 2.3 vCPU-hours."]}}